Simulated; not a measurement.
{"formula": "CdInSbTe", "space_group": "R3m", "property": "point defect", "of": {"defect": "C on Sb's site"}, "method": {"name": "HSE06 supercell at one k-point, with the atoms held where r²SCAN+rVV10 left them after a search in PBEsol, and corrected for its size", "program": "VASP 6.6.1, with our DFT code for the band gap and the permittivities, and pydefect 0.10.1 for the correction", "known_error": "Only two deep acceptors' levels were checked, which were 0.06 and 0.13 eV deeper than measured."}, "notes": ["Only the nearest neighbours are listed, so longer bonds may be left out.", "A shallow level's depth isn't the hybrid's own, since the model takes its mass and permittivity from the study in r²SCAN.", "The remaining notes are on the crystal's structure and ground state.", "The ground state's two gaps alone don't show whether spin–orbit coupling has inverted the bands.", "Without spin–orbit coupling, a narrow gap in r²SCAN+rVV10 of a compound of Sb, Te, Hg or Tl can be too wide as well as too narrow.", "With spin–orbit coupling a gap in r²SCAN+rVV10 is usually too narrow, unless the bands are inverted, so it needn't be nearer the real one than the gap without."], "caution": "Some of these results are doubtful; see the notes after them.", "values": {"host_band_gap_eV": 0.81, "stable_charges": [0, -1], "transition_levels": [{"charges": "0/-1", "above_valence_band_eV": 0.03, "below_conduction_band_eV": 0.78, "kind": "shallow acceptor"}]}, "structure": {"cell": {"a": 4.605, "c": 22.666}, "sites": [["Cd", "3a", 0, 0, 0], ["In", "3a", 0, 0, 0.4961], ["Sb", "3a", 0, 0, 0.123], ["Te", "3a", 0, 0, 0.6217]], "relaxed_in": "r²SCAN+rVV10", "starting_structure": "a calculated one, made by putting other elements into a structure from the Materials Project or the Crystallography Open Database and relaxing it with the learned potential PET-OMat"}, "ground_state": {"method": "r²SCAN+rVV10", "program": "our DFT code", "energy_above_hull_meV_per_atom": 17, "magnetic_order": "none"}, "notes_on_the_results": {"notes": ["Charges from +1 to −1 were calculated, in a supercell of 48 atoms whose images lie 12.2 Å apart. There, at one mean-value k-point, away from Γ, VASP relaxed eight defect structures with PBEsol, and then, with r²SCAN+rVV10, the best at each charge that the defect held. A relaxation stops, often at its first step in the second functional, once it is predicted to gain under 4 meV more in the first or 8 meV in the second, and that gain is counted. One that runs out of steps may have up to 50 meV left. The size correction (after Kumagai and Oba) uses a static permittivity of 13.3 to 13.8 by axis. Across a direct gap of only 0.54 eV that permittivity may be too large, and so the correction too small.", "VASP then ran HSE06 on two of the defect's structures and on the perfect cell, with the atoms held. Those are the states that were stable in r²SCAN or might become so, and the hybrid hasn't tested any other charge. The valence-band top is the perfect cell's highest level, moved by r²SCAN's step from its k-point to the true top, and the gap of 0.8 eV is HSE06's by our DFT code. These values leave out spin–orbit coupling, which narrows the ground state's gap by 0.23 eV.", "As the Fermi level rises through the gap, the defect's charge goes from 0 to −1. (0/−1) is shallow: no deeper state of its hole was found, and a hydrogen-like model with a calculated band mass of 0.44 free-electron masses binds it by roughly 0.032 eV. No positive state was found to be stable in the gap.", "Counting from the valence-band top, the study from r²SCAN+rVV10's energies, in the same gap, has (0/−1) shallow, about 0.032 eV from the valence-band top by a hydrogen-like model.", "At a charge of −1, it has 3 In at 2.25 Å and 1 Cd at 2.25 Å, where Sb had 1 Cd at 2.79 Å and 3 In at 2.81 Å.", "In HSE06 some of the charge is in a band at a charge of 0, so that state is left out.", "These further numbers aren't settled. A state at a charge of 0 isn't counted, since some of the charge is in a band. If it is counted, then by HSE06's own states, at 0 and −1, (0/−1) lies 0.04 eV above the valence-band top. The energy of so spread a hole depends on the cell. At its one k-point, the perfect crystal's highest filled level lies 0.18 eV below the valence-band top, and the hole gains up to 0.08 eV by exchange with itself."]}, "run_times": {"this_property": ["Our DFT code, r²SCAN single point, 2 runs (4 atoms): 4 s (64 k-points) and 8 s (256 k-points) on 4 vCPUs (Intel Xeon 6975P-C).", "Our DFT code, r²SCAN single point with band energies, 3 runs (4 atoms, 196 k-points): from 5 s (bands at 3 k-points) to 24 s (bands at 98 k-points) on 4 vCPUs, summing to 34 s.", "Our DFT code, HSE06 single point (4 atoms, 108 k-points): 27 s on 16 vCPUs (AMD EPYC).", "Our DFT code, r²SCAN DFPT Γ-point phonons, permittivity and Born charges with their ground state (4 atoms, 256 k-points, further k-points of its own for the field's response): 2.1 min on 4 vCPUs (Intel Xeon 6975P-C).", "pydefect, finite-size charge corrections, 8 runs: 2 to 3 s each on 4 vCPUs (AMD EPYC), summing to 17 s.", "Its runs, timed or not, include those on the perfect crystal, and the semilocal search for the defect's structures."]}}